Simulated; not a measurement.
{"formula": "RbNaB2Cl8", "space_group": "R-3m", "property": "orbital make-up of the electronic states", "method": {"name": "r²SCAN+rVV10, with Löwdin's projections of the states", "program": "our DFT code", "known_error": "In our tests on 61 crystals, our DFT code and VASP agreed within 0.05 eV on a centre and 1 point on a share nine times in ten, but another choice of orbitals often changes a share by 10 to 60% of itself, and typically moves a centre by 0.1 eV, or by 0.3 for an early metal's d and 0.7 for a metal's p."}, "notes": ["Our DFT code projects the states on free atoms' orbitals, made orthogonal by Löwdin's method, and our own script averages over energy, so counts and shares are approximate.", "A shell's centre is the mean energy of the middle 80% of its filled states, over all its element's atoms, and its marks are the means around their 10% and 90% points. Its count includes its share of the bonds, so a formally empty shell has one too.", "Energies are from the valence-band top, and states are counted down to −17 eV. A shell may have gaps between its marks, so its centre is a mean and needn't be a level. Weight in a distant band can pull a mark far out, and the centre too.", "The shares of the highest filled and the lowest empty state are means over any states that are degenerate with them. Those within 0.3 eV can differ, since a flatter band nearby can outweigh that state.", "These states are calculated without spin–orbit coupling, which would split Rb 4p.", "The remaining notes are on the crystal's structure and ground state.", "The gap of a halide in r²SCAN+rVV10 is typically 25 to 35% too narrow, by our tests."], "caution": "Some of these results are doubtful; see the notes after them.", "values": {"filled_shells": {"Rb 4p": {"electrons_per_atom": 6.0, "centre_eV": -8.88, "lower_mark_eV": -8.9, "upper_mark_eV": -8.8}, "B 2p": {"electrons_per_atom": 2.1, "centre_eV": null, "lower_mark_eV": null, "upper_mark_eV": -3.6}, "Cl 3p": {"electrons_per_atom": 5.3, "centre_eV": -1.74, "lower_mark_eV": -4.6, "upper_mark_eV": -0.2}}, "shares_within_0.3_eV_of_the_valence_band_top_percent": {"Cl 3p": 100}, "shares_within_0.3_eV_of_the_conduction_band_bottom_percent": {"Cl 3p": 24, "B 2p": 4, "the rest": 72}, "shares_of_the_highest_filled_state_percent": {"Cl 3p": 100}, "shares_of_the_lowest_empty_state_percent": {"Cl 3p": 24, "B 2p": 1, "the rest": 75}}, "structure": {"cell": {"a": 6.45, "c": 23.567}, "sites": [["Rb", "3a", 0, 0, 0], ["Na", "3b", 0, 0, 0.5], ["B", "6c", 0, 0, 0.2301], ["Cl", "6c", 0, 0, 0.1524], ["Cl", "18h", 0.1564, 0.8436, 0.258]], "relaxed_in": "r²SCAN+rVV10", "starting_structure": "a calculated one, made by putting other elements into a structure from the Materials Project or the Crystallography Open Database and relaxing it with the learned potential PET-OMat"}, "ground_state": {"method": "r²SCAN+rVV10", "program": "our DFT code", "energy_above_hull_meV_per_atom": 12, "magnetic_order": "none"}, "notes_on_the_results": {"notes": ["Part of B 2p lies far down, among the s bands, which pull its lower mark down to −14.2 eV, and can pull its centre too, which comes out at −7.52 eV, so neither is given as a value.", "The highest energy at which Rb 4p holds most of the states is −8.81 eV, and the next band begins 2.15 eV above that.", "The rest of the states lies in shells that aren't named, such as most elements' outer s, or in no orbital, as between the atoms. At the conduction-band bottom it is so large that the named shells are a poor description. Most metals' empty p shells aren't projected on, so their neighbours' counts and shares take in part of that weight.", "The remaining notes are on the crystal's structure and ground state.", "The crystal lies 12 meV per atom above another structure of this formula, one from Alexandria in space group R-3."]}, "run_times": {"this_property": ["Our DFT code, r²SCAN+rVV10 single point with density of states (12 atoms, 5×5×5 k-mesh, 10×10×10 k-mesh for the density of states): 25 s on 16 vCPUs (Intel Xeon)."]}}